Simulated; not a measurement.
{"formula": "Tl2SrPuSe4", "space_group": "P2/m", "property": "refractive index and optical absorption", "method": {"name": "r²SCAN+rVV10 by independent particles, moved to HSE06's gap, without excitons, local fields, phonons or spin–orbit coupling", "program": "dft", "known_error": "We have no test on magnets, and in our tests on 54 other crystals with direct gaps over 1.2 eV, it missed the refractive index measured below the gap by 3% on average."}, "notes": ["In a magnet one shift for all transitions is crude, and those within an ion's own shell, which colour many such crystals, are missing. With Tl and Pu, spin–orbit coupling could lower the edge by anything from almost nothing to about 1.2 eV, and no value from this spectrum is corrected for that. If p, d or f levels of Tl and Pu form a band edge, spin–orbit coupling mixes them, which can brighten a weak or forbidden transition, though not one that parity forbids. r²SCAN+rVV10 misplaces the f levels of Pu, so the transitions from or to them are unreliable.", "Spin–orbit coupling, which is left out, splits a partly filled f shell, and may change the gap and this spectrum markedly.", "The onsets share the error of HSE06's gap. We have no test on such magnets, and in our tests on four magnetic dioxides of actinides HSE06 missed the measured gap by 0.3 eV on average.", "The remaining notes are on the crystal's structure and ground state.", "A partly filled 5f shell has several states in r²SCAN, and a calculation can end in one that is up to 0.1 eV per atom above the lowest, with another gap and another ranking of the magnetic orders.", "r²SCAN puts the filled 5f levels of plutonium too high and the empty ones too low, so the real gap may be much wider than r²SCAN's.", "r²SCAN+rVV10 can choose the wrong magnetic order, or give one to a crystal that really has none."], "caution": "Some of these results are doubtful; see the notes after them.", "values": {"refractive_index_at_long_wavelengths": 3.18, "electronic_permittivity": 10.1, "refractive_index_at_589_nm": 2.68, "refractive_index_at_589_nm_by_polarisation": {"at 35° from a": 2.41, "at 53° from c": 2.64, "along b": 2.98}, "birefringence_at_long_wavelengths": 0.504, "birefringence_at_589_nm": 0.576, "abbe_number": null, "onset_of_direct_absorption_at_1_per_μm_eV": 0.61, "onset_above_band_gap_eV": 0.09, "onset_of_direct_absorption_at_10_per_μm_eV": 1.56, "direct_absorption_at_589_nm_per_μm": 12, "efficiency_of_an_ideal_solar_cell_0.5_μm_thick_by_direct_absorption_percent": 14.4}, "structure": {"cell": {"a": 7.451, "b": 4.311, "c": 7.94, "beta": 108.14}, "sites": [["Tl", "1a", 0, 0, 0], ["Tl", "1e", 0.5, 0.5, 0], ["Sr", "1f", 0, 0.5, 0.5], ["Pu", "1g", 0.5, 0, 0.5], ["Se", "2m", 0.2655, 0, 0.7157], ["Se", "2n", 0.2829, 0.5, 0.29]], "relaxed_in": "r²SCAN+rVV10", "starting_structure": "a calculated one from the Alexandria database"}, "ground_state": {"method": "r²SCAN+rVV10", "program": "dft", "energy_above_hull_meV_per_atom": 34, "magnetic_order": "antiferromagnetic"}, "notes_on_the_results": {"notes": ["Every transition is moved up by 0.30 eV, which makes the least direct gap 0.60 eV, as in HSE06. The band gap in HSE06 is 0.52 eV, and without phonons nothing is absorbed between the two.", "The transition across r²SCAN+rVV10's least direct gap is weak: its Kane energy 2|p|²/m is 0.05 eV, as a mean over polarisations. The first transition at that point whose mean Kane energy is 1 eV or more lies 2.94 eV higher.", "The polarisations' onsets lie close together: their spread, from where one reaches 1 per μm to where all do, is 0.03 eV.", "Up to 8 eV, the mean ε₂, smoothed by 0.1 eV, has peaks of 4.7 at 1.1 eV, 4.6 at 1.8 eV and 12 at 4.8 eV.", "Light of 589 nm lies above the direct gap, so the index there is the real part of a complex one, which we haven't tested and which can change fast with the wavelength. The mean index rises by 0.0665 from 656 to 486 nm, for an Abbe number of 25.4, which doesn't count, since the crystal absorbs at or near those wavelengths.", "Sunlight (AM1.5G) offers 66.3 mA/cm² above the band gap of 0.52 eV, of which a film 500 nm thick on a mirror, with no reflection at its front, absorbs 61.6 by direct transitions. With only the radiative loss of a perfect absorber with that gap, a film's efficiency would be 14.4%.", "The remaining notes are on the crystal's structure and ground state.", "The ground state's moments on plutonium are the spins alone, without the orbital moments that spin–orbit coupling brings. The real moments on plutonium, and their order, may be quite different, or they may vanish."]}, "run_times": {"this_property": ["HSE06 single point with band energies, 2 runs (16 atoms, 24 k-points, spin-polarised): 27 min (bands at 5 k-points) and 36 min (bands at 6 k-points) on 16 vCPUs (Intel Xeon).", "HSE06 single point with band energies (16 atoms, 24 k-points, bands at 6 k-points, spin-polarised): 13 min on 32 vCPUs (Intel Xeon).", "PBEsol+U single point, 2 runs (16 atoms, 6 k-points, spin-polarised): 21 to 28 s each on 4 vCPUs.", "PBEsol+U search for the lowest filling of the orbitals (16 atoms, 6 k-points, spin-polarised, light settings): 2.5 min on 4 vCPUs (Intel Xeon).", "r²SCAN+rVV10 single point with independent-particle optics, 2 runs (16 atoms, 192 k-points, spin-polarised): 21 min (1 k-point for the optics, 56 empty bands) and 56 min (119 empty bands, k·p interpolation between the k-points) on 16 vCPUs (Intel Xeon).", "Together these used 44 vCPU-hours."]}}